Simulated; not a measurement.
{"formula": "Hf6FeBi2", "space_group": "P-62m", "property": "magnetocrystalline anisotropy and orbital moments", "method": {"name": "r²SCAN with spin–orbit coupling, in the projected form, by second variation, summed by tetrahedra", "program": "dft", "known_error": "On 20 ferromagnetic metals in our tests, given their measured structures and orders, it had the measured easy direction for 16 and the anisotropy constant within a factor of two for 10, but another order can reverse its sign. r²SCAN has no unique form for spins that can tilt. On 60 random magnets with small cells, in the DFT code but with smearing, older PAW data and coarser k-meshes, the spin–orbit part in its multicollinear form, which we trust less, differed from the projected form's by a median of 21%, and had the other sign for 6. In the projected form, second variation came within 10% of self-consistent runs for 56 of the 58 of those that had both."}, "notes": ["With so heavy an element, second variation can be a third off a self-consistent result.", "The anisotropy is for 0 K, and includes the dipolar energy. We haven't tested the orbital moments against measurements.", "An element's sites are numbered as they come in the structure.", "The remaining notes are on the crystal's structure and ground state.", "r²SCAN puts the magnetic metals Cr, Fe and Co too low in energy beside many of their compounds, so one that has been made can seem unstable, most of all where that element is among its competing phases.", "r²SCAN can give a metal moments that are too large, or that the real one lacks, and can choose the wrong order."], "caution": "The crystal's structure or ground state is in some doubt; see the notes after the results.", "values": {"anisotropy_constant_MJ_per_m3": 0.0097, "anisotropy_energy_meV_per_magnetic_atom": 0.012, "hard_axis": "a", "direction_is_clear_of_the_k_point_error": false, "orbital_moments_μB": {"spins along c": {"Hf1": 0.0, "Hf2": -0.018, "Fe": 0.066}, "spins along [120]": {"Hf1": -0.006, "Hf2": -0.013, "Fe": 0.052}}}, "structure": {"cell": {"a": 7.809, "c": 3.653}, "sites": [["Hf", "3f", 0.3872, 0, 0], ["Hf", "3g", 0.7642, 0, 0.5], ["Fe", "1a", 0, 0, 0], ["Bi", "2d", "1/3", "2/3", 0.5]], "relaxed_in": "r²SCAN", "starting_structure": "a calculated one from the Open Quantum Materials Database"}, "ground_state": {"method": "r²SCAN", "program": "dft", "energy_above_hull_meV_per_atom": 14, "magnetic_order": "antiferromagnetic", "kind_of_order_is_decided_in_this_method": false}, "notes_on_the_results": {"notes": ["In the calculated order, spins are parallel out to 7.31 Å, and opposed in 2/3 of the Fe–Fe pairs at 7.81 Å and in 2/3 at 8.62 Å. The real crystal's pattern can be another.", "Spin–orbit coupling is added to the collinear state by second variation. In r²SCAN the spin moments within atomic spheres are Hf2 ±0.06 and ±0.04; Fe ±1.71 μB.", "The easiest direction comes out as c. Spins along [120] cost 0.012 meV per magnetic atom more, and along a, the hardest, 0.612. The barrier between the first two is K = 0.010 MJ/m³, to within about 0.031 from the k-points and how they are summed. K is too near its error, so which direction is easier isn't settled. The order has less symmetry than the crystal, and this is for the domain whose spins are reversed by the shortest step along [110] and kept by that along a.", "In meV per magnetic atom, the energy along [120] less that along c is made of +0.063 from spin–orbit coupling in second variation with smearing, −0.060 from removing the smearing and +0.009 from the dipolar fields between the atoms (without a sample's shape). Half the change in each element's spin–orbit energy is Hf −0.076, Fe +0.104, Bi +0.044. That splits what two elements cause together equally between them, and would add up to the first part if second order were exact. The shares leave out what removing the smearing adds, so they are at best a rough guide to which element causes the anisotropy.", "Orbital moments are means over a site's atoms, projected on orthogonalised (Löwdin) atomic orbitals, in second variation, and positive where parallel to the atom's spin.", "The dipolar part is summed over the spin density of the run without spin–orbit coupling. It leaves out each atom's field on itself, taking an atom to be all the points that lie nearest to it. With touching spheres as the atoms, it would be +0.0086 meV per magnetic atom, in place of +0.0087.", "In its projected form, r²SCAN sees the spin density only along the direction that is being tested, so a tilt of the spins away from that direction has no exchange field.", "The finest k-mesh has 4,050 points. The directions' energies are summed on it by tetrahedra, which have no smearing but converge more slowly with the k-mesh. The density, the spin and orbital moments and the elements' shares have a Gaussian smearing of 0.1 eV. The PAW data and the cutoff, of 561 eV, are the defaults of the DFT code.", "The remaining notes are on the crystal's structure and ground state.", "The magnetic order is undecided, since the lowest states are too close to rank with confidence.", "In its magnetic order, a distortion strains the crystal by up to 0.2% and shifts atoms by up to 0.04 Å, which is averaged out in the structure that is given."]}, "run_times": {"this_property": ["r²SCAN single point (18 atoms, 150 k-points, spin-polarised): 62 s on 16 vCPUs (Intel Xeon).", "NumPy and SciPy, dipolar sum over the spin density: 7 s on 16 vCPUs (Intel Xeon).", "r²SCAN single point with force-theorem magnetic anisotropy, continued from the converged state, 2 runs (18 atoms, 150 k-points, spin-polarised): 17 min (1,200-point k-mesh for the non-self-consistent bands) and 36 min (4,050-point k-mesh for the non-self-consistent bands) on 16 vCPUs (Intel Xeon).", "Together these used 14 vCPU-hours."]}}